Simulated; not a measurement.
{"formula": "InGaS2", "space_group": "C2/c", "property": "relaxed structure and formation energy", "method": {"name": "r²SCAN+rVV10", "program": "dft"}, "notes": ["The hull is built from a list of measured and predicted phases of these elements, in the same method. Most of those were relaxed by a learned potential and then loosely by DFT, which in a few left the potential's cell as it was.", "The formation energy is relative to fcc In, α-Ga and orthorhombic S₈."], "caution": "Some of these results are doubtful; see the notes after them.", "values": {"formation_energy_eV_per_atom": -0.662, "energy_above_hull_meV_per_atom": 78, "cohesive_energy_eV_per_atom": 3.62, "band_gap_eV": 0.67, "gap_is_direct": false, "least_direct_gap_eV": 0.99, "density_g_per_cm3": 4.35, "volume_Å3_per_atom": 23.73, "magnetic_order": "none", "dimensions_of_bonding": 3, "is_polar": false, "nearest_neighbours_Å": {"Ga–S": 2.28, "In–S": 2.95}, "neighbours": {"In": "4 S (2 at 2.95 and 2 at 3.16 Å) and 2 In at 3.15 Å [InS₄, all to one side, with angles of 71, 79, 88 and 153°; 2 more S at 3.61 Å]", "Ga": "4 S (2 at 2.28 and 2 at 2.30 Å) [GaS₄ tetrahedron, angles 98 to 120°]", "S": "2 Ga at 2.28 and 2.30 Å (82° apart) and 2 In at 2.95 and 3.16 Å"}, "shortest_distances_of_other_pairs_Å": {"Ga–Ga": 2.99, "In–Ga": 3.61}, "lowest_mixture_of_other_formulas": [{"formula": "GaS", "space_group": "P6_3/mmc", "share_of_atoms": 0.5, "formation_energy_eV_per_atom": -0.774, "structure_is_from": "the Materials Project"}, {"formula": "InS", "space_group": "Pnnm", "share_of_atoms": 0.5, "formation_energy_eV_per_atom": -0.706, "structure_is_from": "the Materials Project"}], "energy_above_that_mixture_meV_per_atom": 78}, "structure": {"cell": {"a": 9.953, "b": 8.036, "c": 5.975, "beta": 127.41}, "sites": [["In", "4e", 0, 0.0628, 0.25], ["Ga", "4e", 0, 0.5125, 0.25], ["S", "8f", 0.1539, 0.346, 0.1667]], "relaxed_in": "r²SCAN+rVV10", "before_relaxation": {"source": "a calculated one from the Open Quantum Materials Database", "space_group": "C2/c", "cell": {"a": 7.947, "b": 10.311, "c": 6.049, "beta": 121.58}, "sites": [["In", "4e", 0, 0.1319, 0.25], ["Ga", "4e", 0, 0.5085, 0.25], ["S", "8f", 0.19, 0.385, 0.1419]]}}, "notes_on_the_results": {"notes": ["DFT reaches this structure both by itself and after a learned potential has taken the relaxation's first steps. No distortion of lower symmetry was looked for, except any that an order of spins or orbitals brings, so the crystal may be unstable against one.", "With a gap as narrow as this crystal's, r²SCAN+rVV10 can put the wrong valley lowest, as it does in Ge.", "The crystal's relaxation moved far from the starting structure.", "Through its 4 S, In shares edges with 2 In and 1 Ga, and corners with 6 Ga. Through its 4 S, Ga shares edges with 1 In and 2 Ga, and corners with 6 In.", "Another structure of this formula, one from Alexandria in space group I4/mcm, lies 64 meV per atom below the crystal. That structure has a formation energy of −0.727 eV per atom and 22.4 Å³ per atom, and is listed with 8 atoms in its primitive cell. On its own mesh of k-points, that structure's gap is zero in r²SCAN+rVV10.", "No moments survive from a start with parallel spins.", "The band gap is indirect, from a point near k = (0.38, 0, −0.4) to the zone-boundary point k = (0, 1, 0). The least direct gap lies at the zone-boundary point k = (0, 1, 0). Here k is in the reciprocal axes of the conventional cell.", "At its size, the gap in r²SCAN+rVV10 is typically 20 to 40% too narrow, by our tests, and can be under half the real one."], "on_the_method": {"known_error": "On compounds with a large volume per atom in our tests, it missed measured formation enthalpies by 0.06 eV per atom and volumes by 1.7% on average. Its competing phases and elements may have used any of our builds. Put on one zero, their energies agreed within 0.13 meV per atom in nine of ten, but about one magnetic run in fifty ended in another state."}}, "run_times": {"relaxation_and_ground_state": ["The learned potential PET-MAD, first guess at the structure, which DFT may not use (8 atoms): 15 s on 4 vCPUs (Intel Xeon).", "r²SCAN+rVV10 single point, 2 runs (8 atoms, 45 k-points, spin-polarised): 11 s each on 4 vCPUs (Intel Xeon).", "r²SCAN+rVV10 relaxation, 3 runs (8 atoms): from 9 s (36 k-points, 4 steps) to 19 s (36 k-points, 10 steps) on 4 vCPUs (Intel Xeon), summing to 46 s.", "r²SCAN+rVV10 relaxation (8 atoms, 224 k-points, 5 steps): 12 s on 16 vCPUs (Intel Xeon).", "r²SCAN+rVV10 single point with band energies (8 atoms, 140 k-points, bands at 214 k-points): 14 s on 16 vCPUs (Intel Xeon).", "r²SCAN+rVV10 single point with band energies, 2 runs (8 atoms, 140 k-points): 14 s (bands at 15 k-points) and 15 s (bands at 25 k-points) on 4 vCPUs (Intel Xeon).", "Together these used 14 vCPU-minutes."]}}